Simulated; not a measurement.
{"series": "A molecule breaks one of a surface atom's bonds (the etchant: HF; the surface: amorphous Si₃N₄ with 4.3 NH₂ and 4.3 NH per nm²; the site: 2; the bond: to *N (a back bond); the atom's end groups: (NH₂); the atom's bonds to the solid: 3)", "what_changes": "the proton's relay", "about": "These values are gathered from the members' own records, and the series may have further members that aren't given here. A pair of members is compared in the methods that have both. The methods disagree on it if two put it in opposite orders, each by more than any stated margin, and it's otherwise too close to tell if one is within that margin. Signs are counted likewise. A percentage is null where the mean size is within the margin. Agreement between methods doesn't show that they're right.", "quantities": [{"quantity": "the barrier from the lowest earlier minimum on the surface to the saddle, in eV"}, {"quantity": "the largest rise on the whole way from the reactants to the products, any desorption included, in eV"}, {"quantity": "the saddle's energy from the gas, in eV"}, {"quantity": "the adsorption energy, in eV", "methods_and_checks": ["Plane-wave PAW DFT on slabs in VASP 6.6.1, with no zero-point terms. A learned potential proposed the structures, r²SCAN+rVV10 converged them, and any other method is a single point on those. Where 17 saddles from the same search were set against experiments, mostly for small molecules on silicon and metals, r²SCAN+rVV10's energy from the gas was off by 0.38 eV on average (70% of their mean size), and too low in 16. Against seven measured activation energies of eliminations from silanes, halodisilanes and germanes in the gas, r²SCAN+rVV10 with zero-point terms was off by 0.18 eV on average (8%), and missed our mark on the changes between like reactions (0.28 eV off, or about 100% of their mean size). On those molecules ωB97M-V (7%) and CCSD(T) (5%) met our marks. The highest step of one atom's removal didn't predict the measured activation energies of eight whole etches of Si and SiO₂, and missed our mark. Three of those, all by halogens or their atoms, had a stage for which no path to a stable product was found, and the other five were off by 0.8 eV on average (about 80%). These checks, and any counts of repeated searches, are from calculations in our DFT code, another code. The quickest 26 of 28 steps that were searched afresh in both codes had the same sort of outcome, though in one a search found only a part of the path. Their r²SCAN+rVV10 barriers and other energies differed by a mean 0.018 eV (under 2%), and by at most 0.05 eV but for two reaction energies (0.13 and 0.28 eV), whose searches probably found different products. The other 2 weren't compared. RPBE has no dispersion term, so can put a state that dispersion binds, as it does a large adsorbed molecule, far too high. The methods' agreement is therefore also counted without it."], "agreement": {"margin": 0.03, "all methods but RPBE": {"on_each_pair's_order": {"agree": 9, "disagree": 0, "too_close_to_tell": 1}}, "all methods": {"on_each_pair's_order": {"agree": 9, "disagree": 0, "too_close_to_tell": 1}}, "HSE06-D3(BJ) against r²SCAN+rVV10": {"on_each_pair's_order": {"agree": 9, "disagree": 0, "too_close_to_tell": 1}, "mean_difference": 0.074, "mean_absolute_difference_as_percent_of_the_mean_size": 5.1}, "rev-vdW-DF2 against r²SCAN+rVV10": {"on_each_pair's_order": {"agree": 9, "disagree": 0, "too_close_to_tell": 1}, "mean_difference": 0.05, "mean_absolute_difference_as_percent_of_the_mean_size": 3.5}, "RPBE against r²SCAN+rVV10": {"on_each_pair's_order": {"agree": 9, "disagree": 0, "too_close_to_tell": 1}, "mean_difference": 0.6, "mean_absolute_difference_as_percent_of_the_mean_size": 41.7}}}, {"quantity": "the reaction energy, in eV", "methods_and_checks": ["Plane-wave PAW DFT on slabs in VASP 6.6.1, with no zero-point terms. A learned potential proposed the structures, r²SCAN+rVV10 converged them, and any other method is a single point on those. Where 17 saddles from the same search were set against experiments, mostly for small molecules on silicon and metals, r²SCAN+rVV10's energy from the gas was off by 0.38 eV on average (70% of their mean size), and too low in 16. Against seven measured activation energies of eliminations from silanes, halodisilanes and germanes in the gas, r²SCAN+rVV10 with zero-point terms was off by 0.18 eV on average (8%), and missed our mark on the changes between like reactions (0.28 eV off, or about 100% of their mean size). On those molecules ωB97M-V (7%) and CCSD(T) (5%) met our marks. The highest step of one atom's removal didn't predict the measured activation energies of eight whole etches of Si and SiO₂, and missed our mark. Three of those, all by halogens or their atoms, had a stage for which no path to a stable product was found, and the other five were off by 0.8 eV on average (about 80%). These checks, and any counts of repeated searches, are from calculations in our DFT code, another code. The quickest 26 of 28 steps that were searched afresh in both codes had the same sort of outcome, though in one a search found only a part of the path. Their r²SCAN+rVV10 barriers and other energies differed by a mean 0.018 eV (under 2%), and by at most 0.05 eV but for two reaction energies (0.13 and 0.28 eV), whose searches probably found different products. The other 2 weren't compared. RPBE has no dispersion term, so can put a state that dispersion binds, as it does a large adsorbed molecule, far too high. The methods' agreement is therefore also counted without it. A relay comes back unchanged, so it can't change this energy. Any differences here only show which forms of the surface and the product each case's search found."], "agreement": {"margin": 0.03, "all methods but RPBE": {"on_each_pair's_order": {"agree": 4, "disagree": 0, "too_close_to_tell": 6}}, "all methods": {"on_each_pair's_order": {"agree": 0, "disagree": 0, "too_close_to_tell": 10}}, "HSE06-D3(BJ) against r²SCAN+rVV10": {"on_each_pair's_order": {"agree": 4, "disagree": 0, "too_close_to_tell": 6}, "mean_difference": 0.142, "mean_absolute_difference_as_percent_of_the_mean_size": 6.2}, "rev-vdW-DF2 against r²SCAN+rVV10": {"on_each_pair's_order": {"agree": 6, "disagree": 0, "too_close_to_tell": 4}, "mean_difference": 0.354, "mean_absolute_difference_as_percent_of_the_mean_size": 15.4}, "RPBE against r²SCAN+rVV10": {"on_each_pair's_order": {"agree": 0, "disagree": 0, "too_close_to_tell": 10}, "mean_difference": 0.544, "mean_absolute_difference_as_percent_of_the_mean_size": 23.6}}}]}